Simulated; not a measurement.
{"formula": "Ca3Mg2Al", "space_group": "P4/mmm", "property": "optical response and colour of a metal", "method": {"name": "r²SCAN", "program": "dft", "known_error": "In our tests on 21 metals, its reflectance near 633 nm missed the measured one by 4 percentage points in the median, but by 19 to 28 in copper, TiN and AuAl₂, and in an earlier test by 38 in VN."}, "notes": ["The spectrum is that of independent particles, without local fields or spin–orbit coupling. The free electrons' damping isn't calculated, but taken as 0.1 eV. The transitions between bands are smeared by 0.1 eV, and their lifetimes, which would smooth peaks and dips, are left out.", "A reflectance is a flat surface's at normal incidence, and the colour is that of its mirror reflection in daylight. They and ε are means over polarisations. The film is free-standing and has that mean ε, and the sunlight is AM1.5G. The sphere is far smaller than the wavelength, and a value for a range is a mean over photon energy.", "The lowest plasmon is taken as the first energy at which ε₁ rises through zero with an ε₂ under 2, or under 5 if that zero is sharp. The strongest peak of energy loss can lie far higher. Over 8 eV ε₁ often grazes zero, so the plasmon can be many eV wide, and another zero could have counted. Its energy hasn't been tested against measurement."], "structure": {"cell": {"a": 3.831, "c": 11.947}, "sites": [["Ca", "1a", 0, 0, 0], ["Ca", "2g", 0, 0, 0.3502], ["Mg", "2h", 0.5, 0.5, 0.1761], ["Al", "1d", 0.5, 0.5, 0.5]], "relaxed_in": "r²SCAN", "starting_structure": "a calculated one from the Alexandria database"}, "values": {"unscreened_plasma_energy_of_free_electrons_eV": 4.88, "least_unscreened_plasma_energy_over_polarisations_eV": 4.67, "polarisation_of_plasmon_and_onset": "none, as they are those of the mean ε", "lowest_plasmon_eV": 10.54, "interband_onset_eV": null, "reflectance_percent": {"450 nm": 55, "550 nm": 61, "633 nm": 60, "650 nm": 60}, "permittivity_at_633_nm": {"ε1": -6.7, "ε2": 12}, "interband_ε2": {"0.5 eV": 67, "0.75 eV": 25, "1 eV": 12, "1.25 eV": 8.1, "1.5 eV": 13, "2 eV": 12, "3 eV": 6.7, "5 eV": 2.4}, "plasmonic_quality_−ε1/ε2_at_633_nm": 0.57, "colour_CIELAB": {"L*": 82, "a*": -3, "b*": 5, "C*": 5}, "sunlight_absorbed_by_an_opaque_piece_percent": 32, "daylight_through_a_10_nm_film_percent": 37, "width_of_hyperbolic_range_eV": 0.0, "absorption_of_a_small_sphere_in_water_um2_per_um3": {"400 to 700 nm": 29, "700 to 1350 nm": 7.4}, "mean_interband_ε2_from_800_to_2500_nm": 20}, "ground_state": {"method": "r²SCAN", "program": "dft", "energy_above_hull_meV_per_atom": 46, "magnetic_order": "none"}, "notes_on_the_results": {"notes": ["The free electrons' plasma energy is 4.88 eV (5.0 across c and 4.7 along c). With the transitions between bands, the lowest plasmon lies at 10.54 eV, where the mean ε₁ rises through zero and ε₂, with the free electrons' part, is 0.16.", "Up to 8 eV, the mean ε₂ of the transitions between bands has a local peak of 13 at 1.6 eV. It is already over 1 at 0.3 eV, the lowest energy that is looked at, so no onset is given. A clear window, in which it stays under 1 just above the plasmon, is looked for only where the plasmon lies under 5 eV.", "At 633 nm, depending on the polarisation, it reflects 61% across c and 57% along c, a contrast of 4 points.", "Between 0.5 and 5 eV, a small sphere of it in water absorbs with its most prominent peak at 4.61 eV, where its cross-section for each volume is 168 μm² per μm³ and ε is −2.7 + 2.3i for the polarisation that absorbs most. The sphere's plasmon needs ε₁ near −3.5 and a small ε₂."]}, "run_times": {"this_property": ["r²SCAN single point with independent-particle optics (6 atoms, 384 k-points, 192-point k-mesh for the optics, 92 bands, k·p interpolation between the k-points): 37 s on 4 vCPUs (AMD EPYC)."]}}